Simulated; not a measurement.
{"material": "amorphous HfSiO₄", "defect": "interstitial Ni", "method": "These results are calculated by density functional theory, in the hybrid HSE06 unless a key names another functional. The film is modelled by 6 periodic cells, with no surface, which were chosen from 8 for a low energy, a wide gap and few dangling bonds. First the learned potential PET-MAD-S 1.6 quenched them from the melt at about 70 K/ps, with springs to keep hot anions from pairing. r²SCAN then aged each by keeping whichever of over 100 local disturbances lowered it, and r²SCAN+rVV10 relaxed it to zero stress. Plain r²SCAN then relaxed its atoms once more. Each site is a random hollow of a cell. The film only relaxes about the defect, and isn't melted or annealed with it, so an impurity that was there during growth may be bonded otherwise. The search can move the defect by a bond or more, and to another place at each charge. Our plane-wave PAW DFT code relaxed each charge at fixed volume and spin, first in r²SCAN (500 eV) from distorted starts and from the neighbouring charges' structures, and then in HSE06 (450 eV) from the best of those, at Γ. Spin–orbit coupling and zero-point motion are left out. Charged cells have Kumagai and Oba's correction, and vertical levels that of Gake et al., both in our own code, with the film's dielectric constants from perturbation theory in r²SCAN, at Γ in one to three of its cells.", "known_error": "In our tests, mostly on vacancies, H and main-group guests in oxides and nitrides, a site's thermodynamic level in HSE06 moved by 0.05 eV in VASP at the same structures (root mean square), by 0.2 in a cell four times as large, and by 0.2 with 60% more starts, which moved a mean of six sites by 0.1. Most hardly moved, and a few by 1 eV or more. Those starts moved HSE06's vertical levels by 0.4 eV, and formation energies in both HSE06 and r²SCAN by 0.2, apart from two sites in Si₃N₄. Where we compared them, HSE06's gaps of such cells lay from about 1.5 eV under measured ones (SiO₂ and AlN) to about 1 over (Nb₂O₅), so whether a level near an edge is in a real film's gap isn't settled.", "check_against_measurements": "In HSE06, eleven vertical levels in amorphous oxides were 0.9 eV from measured absorption, photoemission and detrapping energies (root mean square), which misses our bar of 0.6, though an absorption also has the attraction that these leave out. The error in a change was 1.2 eV, against 2.1 for predicting none. HSE06's thermodynamic levels in two silicate glasses failed against redox potentials in melts: under 80% of pairs were in order, and changes were worse than predicting none. A melt compensates each charge and these cells don't, and the errors follow the defect's charge, by about 1 eV for each unit.", "definitions": "A level is the Fermi level at which two relaxed charges are equal in energy, whatever barrier lies between them. A vertical level keeps the atoms of its first charge, and has no attraction between electron and hole. Each method's edges are its own highest filled and lowest empty levels of the same cell with nothing added. They can be tail states, and they and the film's own traps can lie on the miscoordinated atoms that a fast quench leaves. U is the level at which a charge gains an electron less that at which it loses one. It is given only at sites where every carrier is on or beside the defect, and the spin on the Ni changes in both steps with no bond between anions made or broken, so its mean needn't be the difference of the mean levels. A carrier counts as spread if under about half of it lies in a sphere of 15 atoms' volume. So small a cell can't hold a shallow, hydrogen-like state. A state with no unpaired electron is spin-restricted. Each method has its own state of each charge, which is the lowest that it found, except that one with a spread carrier has to be 0.7 eV lower to count, and one with a carrier trapped elsewhere 0.5 eV. Charges that weren't tried can be lower, as the film itself can trap further carriers. A bond is any contact within 0.45 Å of the covalent radii's sum that no third atom bridges at over 80°. Formation energies have the Fermi level at the method's own valence edge, and exchange atoms with fcc Ni. They leave out what the glass itself gained, where undoing the defect shows a gain. If the Ni held all the change, its formal valence would be the charge.", "charges_tried": ["+3", "+2", "+1", "0"], "charges_left_out_as_too_large_for_the_cell": ["+4"], "sites": 6, "levels": [{"charges": "+3/+2", "above_valence_edge_in_hse06_ev": {"mean": 0.22, "standard_deviation": 0.32, "sites": 6}, "below_conduction_edge_in_hse06_ev": {"mean": 5.72, "standard_deviation": 0.36, "sites": 6}, "above_valence_edge_by_site_in_hse06_ev": [0.62, -0.23, 0.31, 0.35, -0.11, 0.34], "above_valence_edge_where_all_carriers_are_on_or_beside_the_defect_in_hse06_ev": {"mean": 0.1, "standard_deviation": 0.46, "sites": 3}, "above_valence_edge_in_r2scan_ev": {"mean": -0.46, "standard_deviation": 0.41, "sites": 6}, "notes_on_hse06": ["At 3 of the 6 sites a carrier lies mainly on the film's atoms beyond the defect's first neighbours at charge +3, in a trap that the film has anyway or that the defect made.", "At 2 of the 6 sites it lies below the valence edge, so charge +3 is at best metastable.", "At 1 of the 6 sites the spin changes on the atoms beside the Ni, and hardly on the Ni itself."]}, {"charges": "+2/+1", "above_valence_edge_in_hse06_ev": {"mean": 3.0, "standard_deviation": 0.4, "sites": 6}, "below_conduction_edge_in_hse06_ev": {"mean": 2.94, "standard_deviation": 0.45, "sites": 6}, "above_valence_edge_by_site_in_hse06_ev": [3.75, 2.79, 2.66, 2.83, 2.88, 3.1], "above_valence_edge_in_r2scan_ev": {"mean": 2.16, "standard_deviation": 0.36, "sites": 6}}, {"charges": "+1/0", "above_valence_edge_in_hse06_ev": {"mean": 4.64, "standard_deviation": 0.41, "sites": 6}, "below_conduction_edge_in_hse06_ev": {"mean": 1.3, "standard_deviation": 0.4, "sites": 6}, "above_valence_edge_by_site_in_hse06_ev": [4.79, 4.18, 5.34, 4.41, 4.41, 4.74], "above_valence_edge_in_r2scan_ev": {"mean": 3.34, "standard_deviation": 0.4, "sites": 6}}], "vertical_levels": [{"from_charge": "+3", "to_charge": "+2", "above_valence_edge_in_hse06_ev": {"mean": 1.57, "standard_deviation": 0.46, "sites": 3}, "below_conduction_edge_in_hse06_ev": {"mean": 4.37, "standard_deviation": 0.52, "sites": 3}, "above_valence_edge_by_site_in_hse06_ev": [2.1, 1.28, null, null, 1.32, null], "notes_on_hse06": ["At 3 of the 6 sites there is no value, as a carrier lay away from the defect, the orbital nearest the gap wasn't the defect's, the changed state wasn't found on it, or a calculation failed. The mean leaves such sites out."]}, {"from_charge": "+2", "to_charge": "+3", "above_valence_edge_in_hse06_ev": {"mean": -0.74, "sites": 1}, "below_conduction_edge_in_hse06_ev": {"mean": 6.62, "sites": 1}, "above_valence_edge_by_site_in_hse06_ev": [-0.74, null, null, null, null, null], "notes_on_hse06": ["At 1 of the 6 sites it lies within the valence band.", "At 5 of the 6 sites there is no value, as a carrier lay away from the defect, the orbital nearest the gap wasn't the defect's, the changed state wasn't found on it, or a calculation failed. The mean leaves such sites out."]}, {"from_charge": "+2", "to_charge": "+1", "above_valence_edge_in_hse06_ev": {"mean": 4.49, "standard_deviation": 0.44, "sites": 6}, "below_conduction_edge_in_hse06_ev": {"mean": 1.45, "standard_deviation": 0.49, "sites": 6}, "above_valence_edge_by_site_in_hse06_ev": [5.28, 4.44, 3.99, 4.2, 4.41, 4.59]}, {"from_charge": "+1", "to_charge": "+2", "above_valence_edge_in_hse06_ev": {"mean": 1.35, "standard_deviation": 0.43, "sites": 6}, "below_conduction_edge_in_hse06_ev": {"mean": 4.59, "standard_deviation": 0.44, "sites": 6}, "above_valence_edge_by_site_in_hse06_ev": [1.95, 1.14, 1.65, 0.71, 1.43, 1.24]}, {"from_charge": "0", "to_charge": "+1", "above_valence_edge_in_hse06_ev": {"mean": 2.96, "standard_deviation": 0.54, "sites": 6}, "below_conduction_edge_in_hse06_ev": {"mean": 2.98, "standard_deviation": 0.54, "sites": 6}, "above_valence_edge_by_site_in_hse06_ev": [2.69, 2.47, 3.7, 2.91, 2.46, 3.53]}], "u_by_charge_in_hse06_ev": {"+2": {"mean": 3.06, "standard_deviation": 0.1, "sites": 2}, "+1": {"mean": 1.64, "standard_deviation": 0.55, "sites": 6}}, "states_in_hse06": [{"charge": "+3", "sites_by_where_its_carriers_lie": {"on or beside the defect": 3, "some trapped elsewhere in the film": 3}, "sites_where_it_is_the_lowest_of_the_charges_tried_somewhere_in_the_gap": 4, "sites_by_unpaired_electrons": {"3": 4, "1": 2}, "sites_by_element_with_most_spin": {"Ni": 6}, "the_guests_spin_and_bonds_are_of": "the 3 of these sites with no carrier elsewhere", "spin_on_the_added_Ni_where_the_state_has_unpaired_electrons": {"mean": 1.64, "standard_deviation": 0.62, "sites": 3}, "bonds_of_the_added_Ni": {"O": {"mean_number": 4.3, "mean_length_angstrom": 1.93}}, "formation_energy_in_r2scan_ev": {"mean": -2.79, "standard_deviation": 0.86, "sites": 6}}, {"charge": "+2", "sites_by_where_its_carriers_lie": {"on or beside the defect": 6}, "sites_where_it_is_the_lowest_of_the_charges_tried_somewhere_in_the_gap": 6, "sites_by_unpaired_electrons": {"2": 6}, "sites_by_element_with_most_spin": {"Ni": 6}, "spin_on_the_added_Ni_where_the_state_has_unpaired_electrons": {"mean": 1.78, "standard_deviation": 0.03, "sites": 6}, "bonds_of_the_added_Ni": {"O": {"mean_number": 4.2, "mean_length_angstrom": 2.01}}, "formation_energy_in_r2scan_ev": {"mean": -3.25, "standard_deviation": 0.59, "sites": 6}}, {"charge": "+1", "sites_by_where_its_carriers_lie": {"on or beside the defect": 6}, "sites_where_it_is_the_lowest_of_the_charges_tried_somewhere_in_the_gap": 6, "sites_by_unpaired_electrons": {"1": 6}, "sites_by_element_with_most_spin": {"Ni": 6}, "spin_on_the_added_Ni_where_the_state_has_unpaired_electrons": {"mean": 0.98, "standard_deviation": 0.01, "sites": 6}, "bonds_of_the_added_Ni": {"O": {"mean_number": 3.0, "mean_length_angstrom": 2.0}}, "formation_energy_in_r2scan_ev": {"mean": -1.09, "standard_deviation": 0.46, "sites": 6}}, {"charge": "0", "sites_by_where_its_carriers_lie": {"on or beside the defect": 6}, "sites_where_it_is_the_lowest_of_the_charges_tried_somewhere_in_the_gap": 6, "sites_by_unpaired_electrons": {"0": 6}, "bonds_of_the_added_Ni": {"O": {"mean_number": 2.0, "mean_length_angstrom": 1.87}, "Hf": {"mean_number": 0.7, "mean_length_angstrom": 2.74}}, "formation_energy_in_r2scan_ev": {"mean": 2.24, "standard_deviation": 0.45, "sites": 6}}], "film": {"cells": 6, "atoms_in_a_cell": {"Hf": 18, "O": 72, "Si": 18}, "atoms_of_all_its_cells_by_number_of_bonds_in_r2scan": {"Hf": {"5": 20, "6": 59, "7": 25, "8": 4}, "O": {"2": 219, "3": 196, "4": 17}, "Si": {"4": 107, "5": 1}}, "density_in_r2scan_rvv10_g_per_cm3": 5.42, "static_dielectric_constant_in_r2scan": 9.19, "electronic_dielectric_constant_in_r2scan": 3.09, "gap_in_hse06_ev": 5.94, "gap_in_r2scan_ev": 4.77, "cells_found_to_trap_one_hole_stably_with_nothing_added_in_hse06": "6 of 6", "level_of_that_hole_above_valence_edge_in_hse06_ev": {"mean": 0.82, "standard_deviation": 0.19, "sites": 6}, "cells_found_to_trap_one_electron_stably_with_nothing_added_in_hse06": "6 of 6", "level_of_that_electron_above_valence_edge_in_hse06_ev": {"mean": 5.36, "standard_deviation": 0.13, "sites": 6}}, "run_times": ["a batch of r²SCAN relaxations in our DFT code, 154 runs (108 to 109 atoms): 13 to 1,202 s each on 16 vCPUs (AMD EPYC, Intel Xeon).", "a batch of HSE06 relaxations in our DFT code, 41 runs (108 to 109 atoms): 51 to 1,449 s each on 16 vCPUs (AMD EPYC).", "a batch of HSE06 single points in our DFT code, 6 runs (109 atoms): 469 to 745 s each on 16 vCPUs (AMD EPYC)."]}